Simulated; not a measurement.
{"formula": "CaZrGeO5", "space_group": "P-1", "property": "relaxed structure and formation energy", "method": {"name": "r²SCAN", "program": "dft", "known_error": "On oxides and halides in our tests, it missed measured formation enthalpies by 0.07 eV per atom and volumes by 1% on average. Its competing phases and elements may have used any of our builds. Put on one zero, their energies agreed within 0.13 meV per atom in nine of ten, but about one magnetic run in fifty ended in another state."}, "notes": ["A learned potential took the relaxation's first steps, and DFT finished it. No distortion of lower symmetry was looked for, except any that an order of spins or orbitals brings, so the crystal may be unstable against one.", "The hull is built from a list of measured and predicted phases of these elements, in the same method. Most of those were relaxed by a learned potential and then loosely by DFT, which in a few left the potential's cell as it was.", "In our tests the cohesive energies of 22 transition metals missed by 0.4 eV per atom on average, and a compound carries its elements' errors in proportion.", "A label such as Zr1 counts that element's sites, in the structure's order.", "The formation energy is relative to fcc Ca, ω-Zr (lower in r²SCAN than its usual form), diamond Ge and O₂ molecules.", "Our list of phases has no other structure of this formula, so none was compared.", "The gap in r²SCAN is typically 20 to 30% too narrow, by our tests."], "values": {"formation_energy_eV_per_atom": -2.978, "energy_above_hull_meV_per_atom": 10, "cohesive_energy_eV_per_atom": 6.21, "band_gap_eV": 4.53, "gap_is_direct": true, "least_direct_gap_eV": 4.53, "density_g_per_cm3": 4.43, "volume_Å3_per_atom": 13.3, "magnetic_order": "none", "dimensions_of_bonding": 3, "is_polar": false, "nearest_neighbours_Å": {"Ge–O": 1.74, "Zr–O": 2.02, "Ca–O": 2.27}, "neighbours": {"Ca": "8 O (7 at 2.27 to 2.69 and 1 at 3.14 Å) [1 more O at 3.66 Å]", "Zr1 and Zr2": "6 O at 2.02 to 2.14 Å [ZrO₆ octahedron, angles 85 to 95°]", "Ge": "4 O (2 at 1.74 and 2 at 1.77 Å) [GeO₄ tetrahedron, angles 102 to 117°]", "O1 and O5": "1 Ge at 1.77 Å, 1 Zr at 2.14 Å (Ge–O–Zr 121 to 131°) and 2 Ca at 2.42 to 2.69 Å", "O2": "2 Zr at 2.02 and 2.04 Å (134° apart) and 1 Ca at 2.27 Å", "O3": "1 Ge at 1.74 Å, 1 Zr at 2.10 Å (Ge–O–Zr 137°) and 1 Ca at 2.41 Å", "O4": "1 Ge at 1.74 Å, 1 Zr at 2.14 Å (Ge–O–Zr 131°) and 2 Ca at 2.46 and 3.14 Å"}, "shortest_distances_of_other_pairs_Å": {"Ca–Ge": 3.21, "Zr–Ge": 3.41, "Ca–Zr": 3.44, "Zr–Zr": 3.73, "Ca–Ca": 3.98}, "lowest_mixture_of_other_formulas": [{"formula": "CaGeO3", "space_group": "I4_1/a", "share_of_atoms": 0.625, "formation_energy_eV_per_atom": -2.536, "structure_is_from": "the Materials Project"}, {"formula": "ZrO2", "space_group": "P2_1/c", "share_of_atoms": 0.375, "formation_energy_eV_per_atom": -3.742, "structure_is_from": "the Materials Project"}], "energy_above_that_mixture_meV_per_atom": 10}, "structure": {"cell": {"a": 5.579, "b": 5.79, "c": 7.469, "alpha": 104.42, "beta": 101.78, "gamma": 107.29}, "sites": [["Ca", "2i", 0.3462, 0.6811, 0.2052], ["Zr", "1a", 0, 0, 0], ["Zr", "1b", 0, 0, 0.5], ["Ge", "2i", 0.3148, 0.6747, 0.7508], ["O", "2i", 0.0734, 0.6627, 0.8728], ["O", "2i", 0.1028, 0.9303, 0.2509], ["O", "2i", 0.2829, 0.3748, 0.6045], ["O", "2i", 0.3112, 0.891, 0.6251], ["O", "2i", 0.3975, 0.2459, 0.0567]], "relaxed_in": "r²SCAN", "before_relaxation": {"source": "a calculated one from the Materials Project", "space_group": "P-1", "cell": {"a": 5.672, "b": 5.819, "c": 7.545, "alpha": 104.13, "beta": 102.02, "gamma": 107.2}, "sites": [["Ca", "2i", 0.3424, 0.6767, 0.2218], ["Zr", "1a", 0, 0, 0], ["Zr", "1b", 0, 0, 0.5], ["Ge", "2i", 0.3163, 0.6755, 0.7495], ["O", "2i", 0.0792, 0.6654, 0.8729], ["O", "2i", 0.0981, 0.9242, 0.2503], ["O", "2i", 0.2793, 0.3766, 0.5957], ["O", "2i", 0.315, 0.8933, 0.622], ["O", "2i", 0.3931, 0.2537, 0.0658]]}}, "notes_on_the_results": {"notes": ["Through its 8 O, Ca shares edges with 3 Ca, 4 Zr and 2 Ge, and corners with 1 Zr and 3 Ge. Through its 6 O, Zr1 shares edges with 4 Ca, and corners with 2 Ca, 2 Zr (Zr–O–Zr 134°) and 4 Ge. Through its 6 O, Zr2 shares edges with 4 Ca, and corners with 2 Zr (Zr–O–Zr 134°) and 4 Ge. Through its 4 O, Ge shares edges with 2 Ca, and corners with 3 Ca and 4 Zr.", "The relaxed crystal is itself among the listed phases, one from the Materials Project, and the Materials Project or the COD lists a sample in its space group.", "No moments survive from a start with parallel spins.", "The band gap is direct, at Γ. The valence bands are as high at the zone-boundary point k = (0.5, 0, 0), to within 0.01 eV. Here k is in the reciprocal axes of the conventional cell."]}, "run_times": {"relaxation_and_ground_state": ["r²SCAN single point, 2 runs (16 atoms): 6 s (48 k-points, spin-polarised) and 10 s (210 k-points) on 16 vCPUs (AMD EPYC).", "r²SCAN relaxation (16 atoms, 48 k-points, 5 steps): 7 s on 16 vCPUs (AMD EPYC).", "r²SCAN single point with band energies, 2 runs (16 atoms, 48 k-points): 7 s (bands at 36 k-points) and 12 s (bands at 190 k-points) on 16 vCPUs (AMD EPYC).", "Together these used 11 vCPU-minutes."]}}